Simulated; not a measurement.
{"formula": "Sr4Ag3Zn", "space_group": "Pmm2", "property": "orbital make-up of the electronic states", "method": {"name": "r²SCAN, with Löwdin's projections of the states", "program": "our DFT code", "known_error": "In our tests on 61 crystals, our DFT code and VASP agreed within 0.05 eV on a centre and 1 point on a share nine times in ten, but another choice of orbitals often changes a share by 10 to 60% of itself, and typically moves a centre by 0.1 eV, or by 0.3 for an early metal's d and 0.7 for a metal's p."}, "notes": ["Our DFT code projects the states on free atoms' orbitals, made orthogonal by Löwdin's method, and our own script averages over energy, so counts and shares are approximate.", "A shell's centre is the mean energy of the middle 80% of its filled states, over all its element's atoms, and its marks are the means around their 10% and 90% points. Its count includes its share of the bonds, so a formally empty shell has one too.", "In our tests against measurement (in arXiv:1505.05245 and arXiv:2007.11150), r²SCAN put the d states of Zn and Cd 1.6 to 3.2 eV too high.", "Energies are from the Fermi level, and states are counted down to −12 eV, or −17 for Zn 3d. A shell may have gaps between its marks, so its centre is a mean and needn't be a level. Weight in a distant band can pull a mark far out, and the centre too.", "Densities of states are of both spins, and are converged to about 5%, except beside narrow peaks and in dips. Those at the Fermi level are averaged over about 0.1 eV, so beside a steep edge they take in its tail.", "The empty d shell of Sr is projected on for the shares, and not for the counts.", "The d shell of Sr is wide enough to take in part of the neighbours' states, so its weight at the Fermi level can be too high."], "caution": "Some of these results are doubtful; see the notes after them.", "structure": {"cell": {"a": 4.499, "b": 4.697, "c": 11.979}, "sites": [["Sr", "1a", 0, 0, 0], ["Sr", "1b", 0, 0.5, 0.2825], ["Sr", "1c", 0.5, 0, 0.5011], ["Sr", "1d", 0.5, 0.5, 0.782], ["Ag", "1a", 0, 0, 0.7101], ["Ag", "1b", 0, 0.5, 0.5723], ["Ag", "1c", 0.5, 0, 0.201], ["Zn", "1d", 0.5, 0.5, 0.0801]], "relaxed_in": "r²SCAN", "starting_structure": "a calculated one from the Open Quantum Materials Database"}, "values": {"filled_shells": {"Ag 4d": {"electrons_per_atom": 9.9, "centre_eV": -5.05, "lower_mark_eV": -5.5, "upper_mark_eV": -4.5}, "Zn 3d": {"electrons_per_atom": 10.0, "centre_eV": -7.41, "lower_mark_eV": -7.5, "upper_mark_eV": -7.4}}, "states_at_the_fermi_level_per_eV_per_atom": 0.57, "mean_states_per_eV_per_atom_in_ranges_from_the_fermi_level": {"−1.5 to 0 eV": 0.4, "−0.3 to 0 eV": 0.61, "0 to 0.3 eV": 0.58, "0 to 1.5 eV": 0.91}, "shares_at_the_fermi_level_percent": {"Sr 4d": 59, "Ag 4d": 2, "the rest": 40}, "states_at_the_fermi_level_per_eV_per_atom_of_its_element": {"Sr 4d": 0.66, "Ag 4d": 0.025, "Zn 3d": 0.005}}, "ground_state": {"method": "r²SCAN", "program": "our DFT code", "energy_above_hull_meV_per_atom": 0, "magnetic_order": "none"}, "notes_on_the_results": {"notes": ["Within 1.5 eV of the Fermi level the density of states, per eV and atom and averaged over about 0.1 eV, is highest (1.14) at +1.20 eV. Within 1.5 eV of the Fermi level it is lowest (0.14) at −1.45 eV.", "The rest of the states lies in shells that aren't named, such as most elements' outer s, or in no orbital, as between the atoms. At the Fermi level it is so large that the named shells are a poor description. Most metals' empty p shells aren't projected on, so their neighbours' counts and shares take in part of that weight."]}, "run_times": {"this_property": ["Our DFT code, r²SCAN single point with density of states, 2 runs (8 atoms, 192 k-points, 1,260-point k-mesh for the density of states): 53 to 55 s each on 16 vCPUs (AMD EPYC).", "Of these, the runs added for the analysis of the shells (methods run: r²SCAN) used 15 vCPU-minutes.", "Of these, the runs added for the analysis of the Fermi level (methods run: r²SCAN) used 14 vCPU-minutes.", "A calculation may also rest on runs that weren't added for it."]}}